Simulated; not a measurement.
{"formula": "Ge(SeO3)2", "space_group": "P2_1/c", "property": "point defect", "of": {"defect": "O vacancy", "site": ["O", "4e", 0.2839, 0.1604, 0.9828]}, "method": {"name": "DD-RSH-CAM supercell at one k-point, with the atoms held where r²SCAN left them after a search in PBEsol, and corrected for its size", "program": "VASP 6.6.1, with our DFT code for the band gap and the permittivities, and pydefect 0.10.1 for the correction", "known_error": "Seven anion vacancies' levels were 0.2 eV from measured ones on average."}, "notes": ["In our tests on nine oxides of Zn, Cd or main-group metals, DD-RSH-CAM's gap was always wider than the measured one, by 0.7 eV on average. So this gap may be too wide, and levels may lie nearer one edge or both than is given.", "The remaining notes are on the crystal's structure and ground state.", "The gap in r²SCAN is typically 20 to 30% too narrow, by our tests."], "caution": "Some of these results are doubtful; see the notes after them.", "values": {"host_band_gap_eV": 7.81, "stable_charges": [2, 1, 0, -2], "further_charges_may_be_stable": true, "transition_levels": [{"charges": "+2/+1", "above_valence_band_eV": 2.63, "below_conduction_band_eV": 5.18}, {"charges": "+1/0", "above_valence_band_eV": 3.89, "below_conduction_band_eV": 3.91}, {"charges": "0/-2", "above_valence_band_eV": 6.09, "below_conduction_band_eV": 1.72}]}, "structure": {"cell": {"a": 5.067, "b": 6.879, "c": 8.83, "beta": 124.1}, "sites": [["Ge", "2a", 0, 0, 0], ["Se", "4e", 0.3106, 0.1727, 0.7964], ["O", "4e", 0.1951, 0.0891, 0.242], ["O", "4e", 0.2882, 0.7128, 0.5872], ["O", "4e", 0.2839, 0.1604, 0.9828]], "relaxed_in": "r²SCAN", "starting_structure": "a calculated one from the Materials Project"}, "ground_state": {"method": "r²SCAN", "program": "our DFT code", "energy_above_hull_meV_per_atom": 0, "magnetic_order": "none"}, "notes_on_the_results": {"notes": ["Charges from +2 to −2 were calculated, in a supercell of 72 atoms whose images lie 10.1 Å apart. There, at one mean-value k-point, away from Γ, VASP relaxed 15 defect structures with PBEsol, and then, with r²SCAN, the best at each charge that the defect held. A relaxation stops, often at its first step in the second functional, once it is predicted to gain under 4 meV more in the first or 8 meV in the second, and that gain is counted. One that runs out of steps may have up to 50 meV left. The size correction (after Kumagai and Oba) uses a static permittivity of 6.4 to 8.9 by axis. Of three sites it is on the one that is lowest at a charge of +2, by 0.04 and 0.05 eV in PBEsol. Its other charges were started only there, and on another site its levels may differ.", "VASP then ran DD-RSH-CAM on five of the defect's structures and on the perfect cell, with the atoms held. Those are the states that were stable in r²SCAN or might become so, and the hybrid hasn't tested any other charge. The valence-band top is the perfect cell's highest level, moved by r²SCAN's step from its k-point to the true top, and the gap of 7.8 eV is DD-RSH-CAM's by our DFT code. DD-RSH-CAM's share of exact exchange falls from 100% at short range to 30% at long range, which is the inverse of the crystal's electronic permittivity, and is half way between at 0.4 Å.", "As the Fermi level rises through the gap, the defect's charge goes from +2 to +1, then 0, then −2. (+2/+1) lies 2.63 eV above the valence-band top and 5.18 eV below the conduction-band bottom. (+1/0) lies 3.89 eV above the valence-band top and 3.91 eV below the conduction-band bottom. (0/−2) lies 6.09 eV above the valence-band top and 1.72 eV below the conduction-band bottom. It takes more than one electron at once, but there the charge −1 lies 0.01 eV higher, so near that a negative U isn't shown.", "Counting from the valence-band top, the study from r²SCAN's energies, in HSE06's gap of 5.8 eV, has (+2/+1) at 1.73 eV; (+1/0) at 2.51 eV; (0/−1) at 4.61 eV; (−1/−2) at 4.68 eV. That puts (+2/+1) 4.09 eV, (+1/0) 3.31 eV, (0/−1) 1.22 eV and (−1/−2) 1.15 eV below HSE06's conduction-band bottom.", "At a charge of +2, its nearest Se (at first 1.73 Å away) moves about 0.85 Å outwards, and its nearest Ge (at first 1.89 Å away) moves about 0.25 Å outwards. At a charge of +1, with one unpaired electron and 61% of the atoms' spin on one Se, its nearest Se (at first 1.73 Å away) moves about 0.05 Å outwards, and its nearest Ge (at first 1.89 Å away) moves about 0.3 Å outwards. At a charge of 0, its nearest Se (at first 1.73 Å away) moves about 0.15 Å inwards, and its nearest Ge (at first 1.89 Å away) moves about 0.05 Å inwards. At a charge of −2, its nearest Se (at first 1.73 Å away) moves about 0.4 Å inwards, and its nearest Ge (at first 1.89 Å away) moves about 0.1 Å inwards.", "At a charge of −2, DD-RSH-CAM leaves a force of 2.2 eV/Å, net of any in the perfect cell, on an atom, so that state might gain up to some tenths of an eV by relaxing."]}, "run_times": {"this_property": ["Our DFT code, r²SCAN DFPT permittivity and Born charges with their ground state (18 atoms, 40 k-points, further k-points of its own for the field's response): 12 s on 16 vCPUs (AMD EPYC).", "Our DFT code, RPA@r²SCAN dielectric matrix at one q-point with its ground state (18 atoms, 2 k-points, 1,063 empty bands, 150 eV screening cutoff): 24 s on 16 vCPUs (AMD EPYC).", "Our DFT code, DD-RSH-CAM single point (18 atoms, 24 k-points): 55 s on 16 vCPUs (Intel Xeon).", "Our DFT code, DD-RSH-CAM's screened stand-in single point with band energies (18 atoms, 24 k-points, bands at 5 k-points): 84 s on 16 vCPUs (AMD EPYC).", "Our DFT code, r²SCAN single point (18 atoms, 40 k-points): 8 s on 4 vCPUs (AMD EPYC).", "Our DFT code, HSE06 single point with band energies (18 atoms, 24 k-points, bands at 5 k-points): 74 s on 16 vCPUs (AMD EPYC).", "Our DFT code, r²SCAN single point with band energies (18 atoms, 72 k-points, bands at 4 k-points): 12 s on 4 vCPUs (AMD EPYC).", "Our DFT code, r²SCAN DFPT Γ-point phonons, permittivity and Born charges with their ground state (18 atoms, 40 k-points, further k-points of its own for the field's response): 30 s on 16 vCPUs (AMD EPYC).", "pydefect, finite-size charge corrections, 20 runs: 2 to 4 s each on 4 vCPUs, summing to 51 s.", "Its runs, timed or not, include those on the perfect crystal, and the semilocal search for the defect's structures."]}}